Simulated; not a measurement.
{"formula": "NaNpH2Cl8", "space_group": "P-1", "property": "band gap", "method": {"name": "HSE06, without phonons or spin–orbit coupling", "program": "dft", "known_error": "We have no test on such magnets, and in our tests on four magnetic dioxides of actinides HSE06 missed the measured gap by 0.3 eV on average."}, "notes": ["The least direct gap is taken within one spin.", "Spin–orbit coupling, which is left out, splits a partly filled f shell, and may change this gap markedly.", "Coordinates of k are in the reciprocal axes of the conventional cell.", "The remaining notes are on the crystal's structure and ground state.", "The crystal's structure is within 0.1 Å of space group C2/m.", "A partly filled 5f shell has several states in r²SCAN, and a calculation can end in one that is up to 0.1 eV per atom above the lowest, with another gap and another ranking of the magnetic orders.", "The ground state's moments on neptunium are the spins alone, without the orbital moments that spin–orbit coupling brings. The real moments on neptunium, and their order, may be quite different, or they may vanish.", "r²SCAN puts the filled 5f levels of neptunium too high and the empty ones too low, so the real gap may be much wider than r²SCAN's, as it was by 1.5 to 2 eV in our tests of three dioxides.", "r²SCAN+rVV10 can choose the wrong magnetic order, or give one to a crystal that really has none."], "caution": "The crystal's structure or ground state is in some doubt; see the notes after the results.", "structure": {"cell": {"a": 6.292, "b": 6.329, "c": 7.856, "alpha": 89.39, "beta": 89.36, "gamma": 73.65}, "sites": [["Na", "1a", 0, 0, 0], ["Np", "1b", 0, 0, 0.5], ["H", "2i", 0.2852, 0.2834, 0.1767], ["Cl", "2i", 0.2345, 0.7631, 0.2709], ["Cl", "2i", 0.2346, 0.7627, 0.729], ["Cl", "2i", 0.2462, 0.2474, 0.4913], ["Cl", "2i", 0.28, 0.2775, 0.0121]], "relaxed_in": "r²SCAN+rVV10", "starting_structure": "a calculated one from the Alexandria database"}, "values": {"band_gap_eV": 2.61, "gap_type": "indirect", "valence_top_at": "zone-boundary point k = (0, 0.5, 0.5)", "conduction_bottom_at": "zone-boundary point k = (0.5, 0.5, 0)", "least_direct_gap_eV": 2.65, "least_direct_gap_at": "zone-boundary point k = (0, 0.5, 0)", "band_gap_with_spin_orbit_eV": null}, "ground_state": {"method": "r²SCAN+rVV10", "program": "dft", "energy_above_hull_meV_per_atom": 15, "band_gap_eV": 1.03, "band_gap_with_spin_orbit_eV": 0.93, "magnetic_order": "ferromagnetic", "kind_of_order_is_decided_in_this_method": false}, "notes_on_the_results": {"notes": ["Both edges belong to the majority spin.", "HSE06 with spin–orbit coupling isn't set up here for magnets. The change that the coupling makes in r²SCAN+rVV10 would leave a gap of 2.51 eV, but what it does to this partly filled shell there needn't hold in HSE06.", "The remaining notes are on the crystal's structure and ground state.", "The crystal's relaxation moved far from the starting structure.", "The magnetic order is undecided, since the lowest states are too close to rank with confidence.", "The gap depends on the order: in r²SCAN+rVV10 and on the same k-points, another state, with opposed spins and no net moment, has a gap that is 0.07 eV wider."]}, "run_times": {"this_property": ["HSE06 single point with band energies, 2 runs (12 atoms, 24 k-points, bands at 4 k-points, spin-polarised): 7.0 to 13 min each on 16 vCPUs (Intel Xeon).", "PBEsol+U single point, 2 runs (12 atoms, 8 k-points, spin-polarised): 15 s to 2.3 min each on 4 vCPUs (Intel Xeon).", "PBEsol+U search for the lowest filling of the orbitals (12 atoms, 8 k-points, spin-polarised, light settings): 96 s on 4 vCPUs (Intel Xeon).", "Together these used 5.6 vCPU-hours."]}}